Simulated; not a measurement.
{"material": "amorphous SiO₂/largely crystalline HfO₂ with an oxide layer of 75% Zr and 25% Ca", "family": "dipole layers between amorphous silica and largely crystalline hafnia", "design": {"dopant": "Zr", "codopant": "Ca", "share": 25}, "added_cations_1e14_per_cm2": {"Ca": 1.81, "Zr": 5.44}, "method": "Learned potentials made this structure. NEP89 quenched the two films, and PET-MAD relaxed them, and then, with every mass set to 25 u, melted the middle of the stack at 5000 K, held it at 3200 K for 4.5 ps, cooled it to 1400 K in 9 ps and then to 100 K, and relaxed it. r²SCAN at 500 eV (PAW, Γ point, dipole correction) then relaxed it for up to 12 steps, towards 0.12 eV/Å. Atoms tagged 0 stayed where the potentials put them, and those tagged 2 moved as one body. The undoped stacks' and crystalline oxides' values were calculated beforehand in the DFT code, with the same PAW files. A threshold shift is the vacuum step of a blank, which is the same stack with a layer of HfO₂, less this stack's.", "check_against_measurements": "This method missed its check: for six elements, differences between mean shifts were 0.32 V off, where 0.25 was allowed and predicting no change gives 0.44. That supports a large change's direction, and not its size. The other quantities are unchecked. No measured shift was compared for Ca. No measured shift was compared for Zr.", "limits": "There is no silicon channel, gate metal or fixed charge, and the layer was put at the interface by hand. The potentials have no explicit long-range electrostatics. PET-MAD's energies favour large dipoles more than r²SCAN's do, so it probably exaggerates differences between layers. The slab's free faces can set its gap. The melt's height is fixed by an assumed volume for each oxide, which the added thickness mostly repeats.", "note": "This is one small glass. Its step scatters from glass to glass by 0.6 to 1.2 V, depending on the layer, so only the mean of many is a prediction. A state's shares are as the DFT code divides it among the atoms, and another division would give other shares.", "zero_of_the_shifts": "The blank only adds HfO₂ to HfO₂, which should shift nothing, yet its vacuum step lies 0.26 ± 0.05 V from that of the stack with no layer, for an unknown cause. So the zero of these shifts is unsure by about that much, and those from the blank were mostly more negative than the measured ones.", "threshold_shift_of_all_cells_V": {"mean": -0.308, "standard_error": 0.065, "cells": 126, "mean_from_the_stack_with_no_layer": -0.053}, "r2SCAN": {"vacuum_step_hafnia_less_silica_eV": -1.141, "slab_gap_eV": 3.745, "highest_filled_state_shares": {"Si": 0.0, "O": 0.95, "Hf": 0.05, "Zr": 0.0, "Ca": 0.0}, "lowest_empty_state_shares": {"Si": 0.01, "O": 0.34, "Hf": 0.03, "Zr": 0.59, "Ca": 0.02}, "threshold_shift_V": -1.26, "largest_force_left_eV_per_angstrom": 0.093, "dopants": {"Ca": {"effective_coordination_number": 5.53, "oxygen_bond_angstrom": 2.355, "share_of_its_oxygens_on_Si": 0.55, "share_of_its_oxygens_on_Hf": 0.36}, "Zr": {"effective_coordination_number": 5.17, "oxygen_bond_angstrom": 2.067, "share_of_its_oxygens_on_Si": 0.46, "share_of_its_oxygens_on_Hf": 0.54}}, "Si_O_Si_bridges": 40, "oxygens_on_one_Si": 17, "O_O_bonds": 0}, "structure_from_the_learned_potentials": {"cell_angstrom": [10.5, 10.5, 29.0], "elements": "Si O O O O O Si Si Si O O Si O O O O Si O Si O O Si Si O O O Si O O Si O O Si Si O Si O Si O O Si Si Si O O O O O Si O O O O O O O O O Si O O O Si O Si O Si O O O Si O Hf Hf Hf O O O O O O O O O O O O Hf Hf Hf O O Hf Hf Hf O Hf Hf O Hf Hf O O O O O Hf O O O Hf Hf O Hf O O O Hf O Hf O O O O O O O O Hf O O O O O O Hf Hf Hf O Hf O O O O O O Zr O O O O Zr O O Ca O O Zr Zr O Zr O O O Ca Zr", "tags": "1110001011101001010110000001010001111000110010010101001010110110100101012222112221122111111211222121212111221111211122122111122222122121222111221111111111111111111111", "positions_angstrom": [[9.658, 6.094, 10.938], [9.018, 5.145, 9.798], [5.365, 9.425, 10.28], [1.648, 9.165, 5.57], [3.771, 7.743, 5.192], [7.476, 1.032, 5.833], [9.342, 0.88, 14.348], [8.667, 5.42, 8.246], [6.83, 6.957, 18.854], [7.96, 9.269, 11.982], [5.468, 3.38, 11.136], [5.131, 8.196, 5.979], [1.98, 0.602, 12.06], [7.151, 5.95, 8.126], [3.136, 3.356, 7.135], [6.867, 7.35, 10.546], [9.757, 3.975, 6.224], [5.721, 7.373, 19.953], [4.71, 3.02, 7.107], [5.973, 6.582, 17.474], [1.816, 4.301, 9.315], [0.182, 9.459, 6.186], [2.316, 7.725, 5.888], [6.136, 0.165, 7.855], [9.752, 8.157, 5.849], [8.655, 4.036, 7.412], [6.038, 0.501, 6.296], [0.695, 2.858, 11.34], [9.465, 2.635, 5.419], [1.483, 4.198, 10.897], [4.958, 1.707, 6.169], [1.26, 6.576, 5.469], [10.224, 6.617, 6.034], [5.258, 7.666, 10.853], [3.984, 1.264, 10.519], [5.246, 2.14, 10.103], [2.926, 8.258, 15.251], [5.891, 5.716, 7.137], [1.317, 1.88, 8.437], [0.708, 3.971, 6.941], [6.466, 10.29, 9.38], [4.484, 4.53, 11.757], [0.189, 0.71, 8.596], [9.818, 6.382, 7.605], [8.831, 6.048, 12.323], [0.458, 9.828, 7.762], [9.933, 0.17, 5.47], [6.586, 1.212, 10.179], [9.016, 1.282, 6.186], [7.703, 0.838, 14.047], [6.062, 6.858, 5.963], [0.021, 0.546, 10.216], [9.345, 1.273, 7.807], [4.539, 5.926, 8.029], [3.859, 7.583, 9.9], [2.402, 7.455, 7.498], [9.511, 7.645, 10.439], [9.585, 5.311, 5.296], [0.574, 1.234, 11.625], [2.928, 4.238, 11.603], [4.741, 8.423, 7.55], [5.365, 8.262, 12.444], [2.344, 7.676, 13.777], [5.104, 2.772, 8.652], [8.106, 8.446, 10.603], [5.697, 9.625, 5.473], [1.774, 3.389, 8.006], [0.652, 5.55, 11.264], [5.662, 4.224, 6.538], [4.883, 4.3, 13.318], [3.788, 7.325, 8.305], [7.866, 9.47, 9.372], [4.419, 4.536, 23.368], [7.919, 9.789, 23.386], [6.169, 1.872, 22.271], [7.919, 0.757, 21.994], [2.522, 9.931, 19.789], [10.273, 9.987, 18.822], [6.17, 8.494, 23.755], [4.42, 3.283, 21.783], [7.922, 8.538, 21.801], [7.94, 0.111, 17.338], [9.979, 7.273, 20.111], [6.167, 5.684, 23.801], [6.166, 0.438, 23.807], [2.797, 6.108, 13.967], [5.178, 4.746, 19.047], [1.287, 6.717, 16.182], [4.235, 9.081, 19.823], [4.271, 3.083, 19.618], [3.262, 5.968, 16.732], [4.419, 0.756, 21.986], [3.845, 4.74, 15.048], [1.019, 3.375, 19.63], [4.418, 9.79, 23.383], [0.918, 0.757, 21.987], [0.919, 4.538, 23.374], [9.629, 6.245, 18.392], [4.421, 8.536, 21.8], [4.706, 7.865, 16.15], [7.917, 4.536, 23.372], [9.894, 4.6, 19.687], [2.669, 0.44, 23.804], [7.875, 5.161, 14.601], [7.669, 5.744, 19.489], [2.641, 4.533, 19.276], [2.67, 7.126, 22.28], [9.665, 3.244, 23.747], [8.413, 4.845, 17.359], [6.225, 2.338, 20.095], [3.797, 6.128, 18.753], [0.971, 8.664, 19.659], [9.672, 8.497, 23.757], [9.562, 1.146, 18.207], [2.427, 3.401, 15.399], [9.642, 7.213, 16.271], [7.919, 6.012, 21.988], [9.668, 1.875, 22.275], [7.892, 7.977, 14.367], [9.67, 7.127, 22.282], [2.671, 5.685, 23.801], [7.909, 2.451, 18.187], [9.644, 2.08, 20.056], [8.018, 7.85, 18.171], [2.551, 2.134, 20.192], [2.67, 3.245, 23.739], [0.914, 3.284, 21.789], [9.67, 0.44, 23.808], [2.669, 1.873, 22.27], [7.918, 3.284, 21.786], [0.659, 5.115, 17.381], [9.669, 5.685, 23.801], [0.92, 6.009, 21.987], [5.075, 0.381, 13.179], [0.919, 8.535, 21.8], [8.046, 3.737, 19.704], [0.919, 9.791, 23.382], [6.17, 7.127, 22.28], [6.168, 3.242, 23.74], [6.821, 5.04, 16.237], [2.809, 7.279, 20.136], [4.049, 8.195, 17.991], [4.42, 6.009, 21.983], [2.669, 8.497, 23.754], [9.611, 10.036, 15.236], [10.047, 1.014, 12.878], [6.695, 9.556, 13.478], [2.734, 8.531, 12.513], [5.826, 10.15, 19.432], [0.281, 5.184, 14.91], [1.039, 7.561, 17.95], [9.427, 6.495, 14.222], [4.581, 1.954, 18.012], [9.766, 2.137, 15.304], [6.03, 2.367, 13.838], [0.608, 2.411, 17.834], [5.526, 3.628, 15.76], [6.305, 1.124, 18.317], [8.297, 8.892, 16.279], [6.137, 9.185, 15.668], [3.744, 10.226, 11.832], [5.405, 6.291, 15.089], [0.746, 7.611, 14.174], [5.009, 5.993, 11.37], [6.556, 6.232, 13.062], [0.582, 3.521, 16.02]]}, "structure_after_r2SCAN": {"cell_angstrom": [10.5, 10.5, 29.0], "elements": "Si O O O O O Si Si Si O O Si O O O O Si O Si O O Si Si O O O Si O O Si O O Si Si O Si O Si O O Si Si Si O O O O O Si O O O O O O O O O Si O O O Si O Si O Si O O O Si O Hf Hf Hf O O O O O O O O O O O O Hf Hf Hf O O Hf Hf Hf O Hf Hf O Hf Hf O O O O O Hf O O O Hf Hf O Hf O O O Hf O Hf O O O O O O O O Hf O O O O O O Hf Hf Hf O Hf O O O O O O Zr O O O O Zr O O Ca O O Zr Zr O Zr O O O Ca Zr", "tags": "1110001011101001010110000001010001111000110010010101001010110110100101012222112221122111111211222121212111221111211122122111122222122121222111221111111111111111111111", "positions_angstrom": [[9.658, 6.124, 10.934], [9.016, 5.161, 9.802], [5.369, 9.459, 10.277], [1.648, 9.165, 5.57], [3.771, 7.743, 5.192], [7.476, 1.032, 5.833], [9.346, 0.98, 14.325], [8.667, 5.42, 8.246], [6.838, 7.125, 18.85], [7.982, 9.303, 11.976], [5.452, 3.42, 11.136], [5.131, 8.196, 5.979], [1.988, 0.682, 12.102], [7.151, 5.95, 8.126], [3.136, 3.356, 7.135], [6.875, 7.389, 10.539], [9.757, 3.975, 6.224], [5.701, 7.523, 19.929], [4.71, 3.02, 7.107], [5.998, 6.743, 17.464], [1.835, 4.313, 9.306], [0.182, 9.459, 6.186], [2.316, 7.725, 5.888], [6.136, 0.165, 7.855], [9.752, 8.157, 5.849], [8.655, 4.036, 7.412], [6.038, 0.501, 6.296], [0.695, 2.899, 11.316], [9.465, 2.635, 5.419], [1.492, 4.234, 10.885], [4.958, 1.707, 6.169], [1.26, 6.576, 5.469], [10.224, 6.617, 6.034], [5.269, 7.708, 10.852], [3.977, 1.299, 10.508], [5.249, 2.171, 10.111], [2.952, 8.357, 15.206], [5.891, 5.716, 7.137], [1.317, 1.88, 8.437], [0.708, 3.971, 6.941], [6.474, 10.321, 9.382], [4.485, 4.579, 11.765], [0.189, 0.71, 8.596], [9.818, 6.382, 7.605], [8.852, 6.101, 12.333], [0.458, 9.828, 7.762], [9.933, 0.17, 5.47], [6.586, 1.241, 10.182], [9.016, 1.282, 6.186], [7.707, 0.919, 14.031], [6.062, 6.858, 5.963], [0.046, 0.555, 10.218], [9.345, 1.273, 7.807], [4.539, 5.926, 8.029], [3.879, 7.603, 9.894], [2.402, 7.455, 7.498], [9.519, 7.67, 10.422], [9.585, 5.311, 5.296], [0.58, 1.28, 11.615], [2.928, 4.287, 11.611], [4.741, 8.423, 7.55], [5.382, 8.315, 12.443], [2.355, 7.753, 13.754], [5.104, 2.772, 8.652], [8.119, 8.478, 10.599], [5.697, 9.625, 5.473], [1.774, 3.389, 8.006], [0.66, 5.586, 11.238], [5.662, 4.224, 6.538], [4.886, 4.358, 13.328], [3.788, 7.325, 8.305], [7.878, 9.509, 9.371], [4.417, 4.728, 23.352], [7.918, 9.981, 23.37], [6.167, 2.064, 22.255], [7.917, 0.949, 21.977], [2.53, 10.103, 19.767], [10.272, 10.126, 18.778], [6.169, 8.687, 23.739], [4.418, 3.476, 21.767], [7.921, 8.73, 21.784], [7.935, 0.26, 17.317], [9.992, 7.445, 20.093], [6.165, 5.876, 23.784], [6.164, 0.63, 23.791], [2.808, 6.19, 13.958], [5.198, 4.892, 19.01], [1.301, 6.848, 16.19], [4.235, 9.244, 19.798], [4.277, 3.244, 19.6], [3.292, 6.101, 16.726], [4.417, 0.948, 21.97], [3.86, 4.85, 15.062], [1.028, 3.553, 19.612], [4.417, 9.983, 23.367], [0.917, 0.95, 21.97], [0.917, 4.73, 23.357], [9.638, 6.408, 18.397], [4.42, 8.728, 21.783], [4.718, 7.987, 16.138], [7.916, 4.728, 23.355], [9.891, 4.762, 19.688], [2.667, 0.633, 23.788], [7.897, 5.278, 14.641], [7.667, 5.927, 19.516], [2.65, 4.709, 19.269], [2.669, 7.318, 22.264], [9.664, 3.436, 23.73], [8.385, 4.986, 17.423], [6.217, 2.496, 20.085], [3.818, 6.286, 18.755], [0.987, 8.832, 19.641], [9.67, 8.689, 23.74], [9.566, 1.302, 18.216], [2.44, 3.522, 15.424], [9.649, 7.347, 16.271], [7.918, 6.204, 21.972], [9.666, 2.067, 22.259], [7.899, 8.077, 14.371], [9.669, 7.32, 22.265], [2.669, 5.877, 23.785], [7.91, 2.598, 18.178], [9.645, 2.239, 20.046], [8.027, 8.015, 18.17], [2.548, 2.316, 20.171], [2.668, 3.437, 23.722], [0.913, 3.476, 21.773], [9.668, 0.632, 23.792], [2.667, 2.066, 22.253], [7.917, 3.477, 21.77], [0.664, 5.252, 17.375], [9.667, 5.877, 23.785], [0.919, 6.201, 21.971], [5.085, 0.449, 13.163], [0.918, 8.727, 21.783], [8.047, 3.911, 19.678], [0.917, 9.983, 23.366], [6.168, 7.319, 22.263], [6.166, 3.435, 23.724], [6.82, 5.168, 16.257], [2.817, 7.458, 20.12], [4.06, 8.351, 17.964], [4.419, 6.202, 21.966], [2.667, 8.689, 23.737], [9.632, 10.152, 15.229], [10.032, 1.077, 12.848], [6.706, 9.622, 13.462], [2.746, 8.582, 12.471], [5.845, 10.296, 19.44], [0.294, 5.307, 14.917], [1.06, 7.714, 17.937], [9.437, 6.613, 14.234], [4.587, 2.102, 18.006], [9.777, 2.261, 15.246], [6.008, 2.428, 13.895], [0.596, 2.564, 17.822], [5.543, 3.744, 15.783], [6.311, 1.269, 18.32], [8.301, 9.037, 16.284], [6.147, 9.301, 15.645], [3.741, 10.294, 11.836], [5.417, 6.39, 15.09], [0.761, 7.713, 14.158], [5.018, 6.04, 11.382], [6.569, 6.29, 13.074], [0.588, 3.639, 16.002]]}, "run_times": ["melt and quench of 2 cells with the learned potential PET-MAD, 64 runs (166 atoms): 1,982 to 6,646 s each on 4 vCPUs (AMD EPYC, Intel Xeon).", "r²SCAN relaxation, 126 runs (166 atoms): 110 to 870 s each on 16 vCPUs (AMD EPYC, Intel Xeon).", "HSE06 single point, 4 runs (166 atoms): 451 to 991 s each on 16 vCPUs (AMD EPYC, Intel Xeon)."]}